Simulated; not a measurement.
{"formula": "Ag2ZnSbS4", "space_group": "I-4", "property": "plasma frequency and Fermi velocity", "method": {"name": "r²SCAN", "program": "The DFT code and BoltzTraP2 26.3.1", "known_error": "In our tests on 28 metals, its plasma frequencies missed the measured ones by 13% in the median and were mostly too high, most of all in the magnets Fe and FeSn, at 1.7 and 2.6 times the measured."}, "notes": ["BoltzTraP2 interpolated the bands from 476 irreducible k-points. The sums over the Fermi surface are at 300 K, without spin–orbit coupling. The plasma frequency is Drude's, unscreened. All electrons are taken to have one mean free path λ, which isn't calculated. Correlations that make electrons heavier are left out.", "These are the figures of the magnetic order that is given, and can change much with that order."], "caution": "The crystal's structure or ground state is in some doubt; see the notes after the results.", "structure": {"cell": {"a": 5.835, "c": 11.122}, "sites": [["Ag", "2a", 0, 0, 0], ["Ag", "2c", 0, 0.5, 0.25], ["Zn", "2b", 0, 0, 0.5], ["Sb", "2d", 0, 0.5, 0.75], ["S", "8g", 0.2333, 0.236, 0.6179]], "relaxed_in": "r²SCAN", "starting_structure": "a calculated one from the Alexandria database"}, "values": {"plasma_frequency_eV": 1.03, "rms_fermi_velocity_1e5_m_per_s": 1.75, "resistivity_times_mean_free_path_1e-16_ohm_m2": 95.0, "lowest_plasma_frequency_eV": 0.86, "highest_plasma_frequency_eV": 1.11, "resistivity_times_mean_free_path_along_best_axis_1e-16_ohm_m2": 82.1, "resistivity_times_mean_free_path_along_worst_axis_1e-16_ohm_m2": 138, "spin_polarisation_of_current_percent": -42}, "ground_state": {"method": "r²SCAN", "program": "dft", "energy_above_hull_meV_per_atom": 104, "magnetic_order": "ferromagnetic", "kind_of_order_is_decided_in_this_method": false}, "notes_on_the_results": {"notes": ["The plasma frequency is 1.11 eV in the ab plane and 0.86 along c, with a root mean square of 1.03.", "The resistivity times λ is 82.1 × 10⁻¹⁶ Ω m² in the ab plane and 138 along c, with a harmonic mean of 95.0.", "The mean plasma frequency is 0.56 eV for the majority spin and 0.87 eV for the minority spin, which add in squares. In these sums the two spins have 0.22 and 0.10 states per eV and atom, with root-mean-square velocities of 1.14 and 2.61 × 10⁵ m/s. With one relaxation time, the current's spin polarisation is 42%, in favour of the minority spin.", "The remaining notes are on the crystal's structure and ground state.", "The magnetic order is undecided, since no order with opposed spins was tried. DFT often gives a metal weak moments that the real one lacks, so this one's may not be real."]}, "run_times": {"this_property": ["r²SCAN single point with band energies, 4 runs (8 atoms, 432 k-points, spin-polarised): from 15 s (bands at 67 k-points) to 52 s (bands at 320 k-points) on 16 vCPUs (AMD EPYC), summing to 2.4 min.", "BoltzTraP2, band interpolation and Boltzmann transport, 3 runs (8 atoms, 2 bands): from 3 s (67 irreducible k-points) to 4 s (476 irreducible k-points) on 4 vCPUs (AMD EPYC), summing to 10 s.", "Together these used 39 vCPU-minutes."]}}